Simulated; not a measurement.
{"formula": "K2SiF6", "space_group": "P6_3mc", "property": "surface energy and band edges", "of": {"face": "(1 1 -2 0)", "termination": "2 F, with K2SiF2 at 1.20 Å beneath it as cut"}, "method": {"name": "r²SCAN on a slab, with HSE06 for the band edges that are marked so", "program": "dft", "known_error": "In our tests on ten faces, ionisation energies were on average 0.4 eV off in HSE06 and 0.8 in r²SCAN, and up to 1.1 and 1.7 too low (MgO), and seven faces' affinities 0.3 and 0.4 eV off on average, and up to 0.9 and 1.2; the surface energy is untested."}, "notes": ["The band edges are the crystal's own, and leave out the face's states in the gap.", "The cut breaks 31.6 K–F (2.78 to 3.03 Å) bonds per nm², for the two new faces together.", "The slab is bare and stoichiometric. A learned potential (PET-OMat) chose its cut and starting positions, from which r²SCAN relaxed it, with its middle held. A reconstruction may have been missed.", "The remaining notes are on the crystal's structure and ground state.", "The gap of a halide in r²SCAN is typically 25 to 35% too narrow, by our tests."], "caution": "Some of these results are doubtful; see the notes after them.", "structure": {"cell": {"a": 5.596, "c": 9.142}, "sites": [["K", "2a", 0, 0, 0], ["K", "2b", "1/3", "2/3", 0.2214], ["Si", "2b", "1/3", "2/3", 0.8393], ["F", "6c", 0.1887, 0.8113, 0.7351], ["F", "6c", 0.4756, 0.5244, 0.9479]], "relaxed_in": "r²SCAN", "starting_structure": "a measured one from the Crystallography Open Database", "slab": {"atoms": 108, "thickness_A": 16.8, "surface_cell": {"a": 9.14, "b": 9.69, "gamma": 90.0}}}, "values": {"surface_energy_J_per_m2": 0.31, "ionisation_energy_eV": 9.02, "electron_affinity_eV": 0.4, "ionisation_energy_hse06_eV": 10.18, "electron_affinity_hse06_eV": 0.21, "gap_at_face_eV": 7.63, "filled_surface_states_above_valence_top_eV": 0.48, "empty_surface_states_below_conduction_bottom_eV": 0.51, "tensile_surface_stress_averaged_over_directions_N_per_m": 0.0, "outer_atoms_move_out_from_slab_middle_A": {"F": {"least": -0.16, "greatest": -0.03}}}, "ground_state": {"method": "r²SCAN", "program": "dft", "energy_above_hull_meV_per_atom": 0, "magnetic_order": "none"}, "notes_on_the_results": {"notes": ["The lowest of the face's empty states lies only 0.91 eV under the vacuum level, and so may reach well outside the face.", "The gap is wider than any in our tests, so the band edges may be off by more than in those."]}, "run_times": {"this_property": ["The learned potential PET-OMat, first guess at the structure, which DFT may not use (18 atoms): 12 s on 4 vCPUs (AMD EPYC).", "The learned potential PET-OMat, screening and relaxations of candidate slabs, 5 runs (at most 128 atoms): from 2.3 min to 8.4 min (both of those: 1 face) on 16 vCPUs (AMD EPYC), summing to 27 min.", "r²SCAN single point, 10 runs (cell with vacuum): from 16 s (54 atoms, 16 k-points) to 2.2 min (162 atoms, 6 k-points) on 16 vCPUs (Intel Xeon), summing to 11 min.", "r²SCAN single point, 6 runs: from 7 s to 35 s (both of those: 18 atoms, 48 k-points) on 4 vCPUs (Intel Xeon), summing to 1.8 min.", "r²SCAN relaxation in a fixed cell, 6 runs (cell with vacuum): from 35 s (54 atoms, 6 k-points, 5 steps) to 2.6 min (108 atoms, 4 k-points, 6 steps) on 16 vCPUs, summing to 9.2 min.", "r²SCAN single point with band energies, 3 runs (cell with vacuum): from 2.2 min (90 atoms, 12 k-points, bands at 18 k-points) to 10 min (162 atoms, 6 k-points, bands at 12 k-points) on 16 vCPUs (Intel Xeon), summing to 15 min.", "r²SCAN single point with band energies, 2 runs (18 atoms, bands at 1 k-point): 6 s (32 k-points) and 7 s (48 k-points) on 4 vCPUs (Intel Xeon).", "HSE06 single point, 4 runs: from 22 s (18 atoms, 32 k-points) to 3.3 min (108 atoms, 2 k-points, cell with vacuum) on 16 vCPUs (Intel Xeon), summing to 8.4 min.", "Together these used 19 vCPU-hours.", "These runs were for 5 cuts of its faces together."]}}